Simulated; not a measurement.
{"formula": "Ni3Al", "space_group": "Pm-3m", "property": "relaxed structure and ground state", "method": {"name": "r²SCAN", "program": "ABINIT 10.8.3", "in_general": "The crystal is relaxed with density functional theory in ABINIT, a plane-wave PAW code, using r²SCAN, a meta-GGA functional, with spin. DFT starts from a learned potential's guess (PET-MAD or PET-OMat) where that lies near the starting structure, and from the starting structure too where the guess goes far. A few collinear magnetic orders are tried wherever a moment survives, and the relaxation keeps the starting symmetry unless such an order lowers it. All this is at 0 K, for perfectly ordered crystals, without zero-point energy, spin–orbit coupling, a Hubbard U or long-range dispersion forces. ABINIT's PAW files are the JTH set, which was made with PBE.", "caveats": ["In our tests r²SCAN made most magnetic metals' net moments too large, a few by over half. A weak moment can be several times too large, and even a large one may not be real."]}, "notes": ["In our tests r²SCAN made most magnetic metals' net moments too large, a few by over half. A weak moment can be several times too large, and even a large one may not be real."], "structure": {"cell": {"a": 3.532}, "sites": [["Ni", "3c", 0, 0.5, 0.5], ["Al", "1a", 0, 0, 0]], "relaxed_in": "r²SCAN", "starting_structure": "a calculated one from the Materials Project", "before_relaxation": {"space_group": "Pm-3m", "cell": {"a": 3.523}, "sites": [["Ni", "3c", 0, 0.5, 0.5], ["Al", "1a", 0, 0, 0]]}}, "values": {"volume_Å3_per_atom": 11.02, "density_g_per_cm3": 7.65, "formation_energy_eV_per_atom": -0.42, "band_gap_eV": 0.0, "magnetic_order": "ferromagnetic", "net_spin_moment_μB_per_formula_unit": 0.9, "largest_atomic_spin_moment_μB": 0.36}, "notes_on_the_results": {"notes": ["Relaxed Ni₃Al: space group Pm-3m, 4 atoms in the primitive cell, 11.02 Å³ per atom, 7.65 g/cm³", "Neighbours: Ni has 8 Ni at 2.50 Å and 4 Al at 2.50 Å [cuboctahedron]. Al has 12 Ni at 2.50 Å [cuboctahedron]. The shortest Al–Al distance is 3.53 Å.", "Formation energy: −0.420 eV per atom, from ferromagnetic fcc Ni (space group Fm-3m) and fcc Al (space group Fm-3m).", "Magnetism: ferromagnetic, with a net moment of 0.90 μB per formula unit (μ₀M = 0.237 T). The moments within atomic spheres, whose radii are about 0.4 of each atom's shortest bond and so grow with it, are Ni 0.36, Al −0.04 μB.", "This is the lowest state found from eight collinear starts. On the structure relaxed from parallel spins, rougher runs with fewer k-points give the states these energies in meV per Ni, by the share of Ni–Ni pairs that are opposed: parallel, 0; 1/4 at 2.50 Å (0.2 μB on Ni), +26; no moments, +27. With each relaxed and with the full k-points, the best other state lies 28 meV per Ni higher. An order that turns over less often, as with two layers up and two down, or unevenly, as with one spin in four, lies closer to parallel spins, at +26 meV per Ni in the rougher runs, but isn't counted as the best other state.", "Band gap (r²SCAN): none, so it is a metal. The density of states at the Fermi level, averaged over about 0.1 eV, is 0.51 per eV per atom. Its spin polarisation is 60%, in favour of the minority spin."]}, "run_times": {"this_calculation": ["ABINIT, r²SCAN single point, 12 runs (light settings): from 36 s (4 atoms, 5×5×5 k-mesh, spin-polarised) to 48 min (16 atoms, 256 k-points, spin-polarised) on 16 vCPUs, summing to 1.7 h.", "The learned potential PET-OMat, finite-difference Hessian to precondition DFT's relaxation, 3 runs (4 atoms): 6 to 10 s each on 4 vCPUs (AMD EPYC), summing to 23 s.", "ABINIT, r²SCAN relaxation, 3 runs (4 atoms): from 92 s (500 k-points, spin-polarised, 2 steps) to 3.0 min (2,916 k-points, spin-polarised, 1 step) on 16 vCPUs (Intel Xeon), summing to 7.3 min.", "ABINIT, r²SCAN single point with band energies (4 atoms, 2,916 k-points, bands at 118 k-points, spin-polarised): 4.0 min on 16 vCPUs (Intel Xeon).", "Together these used 30 vCPU-hours."]}}